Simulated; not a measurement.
{"formula": "Y2HfSe5", "space_group": "Pnma", "property": "refractive index and optical absorption", "method": {"name": "r²SCAN by independent particles, moved to HSE06's gap, without excitons, local fields, phonons or spin–orbit coupling", "program": "dft", "known_error": "In our tests on 54 crystals with direct gaps over 1.2 eV, it missed the refractive index measured below the gap by 3% on average, while Abbe numbers were about a quarter too high, and absorption near the edge was often only half the measured."}, "notes": ["The onsets share the error of HSE06's gap. In our tests on 150 semiconductors to which it gave 1 to 4 eV, HSE06 missed the measured gap by 0.3 eV on average, and was up to about 1 eV too narrow in ionic ones.", "The remaining notes are on the crystal's structure and ground state.", "The gap in r²SCAN is typically 20 to 30% too narrow, by our tests.", "With spin–orbit coupling a gap in r²SCAN is usually too narrow, so it needn't be nearer the real one than the gap without."], "caution": "Some of these results are doubtful; see the notes after them.", "values": {"refractive_index_at_long_wavelengths": 2.97, "electronic_permittivity": 8.82, "refractive_index_at_589_nm": 3.34, "refractive_index_at_589_nm_by_polarisation": {"along a": 3.33, "along b": 3.39, "along c": 3.31}, "birefringence_at_long_wavelengths": 0.054, "birefringence_at_589_nm": 0.08, "abbe_number": null, "onset_of_direct_absorption_at_1_per_μm_eV": 2.06, "onset_above_band_gap_eV": 0.42, "onset_of_direct_absorption_at_10_per_μm_eV": 2.76, "direct_absorption_at_589_nm_per_μm": 1.3, "efficiency_of_an_ideal_solar_cell_0.5_μm_thick_by_direct_absorption_percent": 18.7}, "structure": {"cell": {"a": 12.139, "b": 8.064, "c": 7.615}, "sites": [["Y", "8d", 0.1798, 0.0042, 0.0203], ["Hf", "4c", 0.4955, 0.25, 0.0767], ["Se", "4c", 0.2071, 0.25, 0.3097], ["Se", "4c", 0.3211, 0.25, 0.8304], ["Se", "4c", 0.4965, 0.25, 0.4474], ["Se", "8d", 0.0945, 0.0363, 0.66]], "relaxed_in": "r²SCAN", "starting_structure": "a guess, made by putting other elements into another crystal's structure, and relaxing or resizing it with learned potentials"}, "ground_state": {"method": "r²SCAN", "program": "dft", "energy_above_hull_meV_per_atom": 58, "magnetic_order": "none"}, "notes_on_the_results": {"notes": ["Every transition is moved up by 0.39 eV, which makes the least direct gap 1.63 eV, as in HSE06. That is also its band gap.", "The transition across r²SCAN's least direct gap, at Γ, is weak: its Kane energy 2|p|²/m is 0.18 eV, as a mean over polarisations (0.00 along a, 0.00 along b and 0.54 along c). The first transition at that point whose mean Kane energy is 1 eV or more lies 1.72 eV higher.", "Direct absorption that is under 1 per μm, but can still matter in a thick piece, begins at the least direct gap of 1.63 eV.", "Some polarisation reaches 1 per μm at 1.87 eV, and at 2.11 eV all of them do, a spread of 0.24 eV. By axis, it is first reached at 2.11 eV along a, 1.99 eV along b and 1.87 eV along c.", "Up to 9 eV, the mean ε₂, smoothed by 0.1 eV, has a peak of 14 at 4.7 eV.", "Light of 589 nm lies above the direct gap, so the index there is the real part of a complex one, which we haven't tested and which can change fast with the wavelength. The mean index rises by 0.3679 from 656 to 486 nm, for an Abbe number of 6.4, which doesn't count, since the crystal absorbs at or near those wavelengths.", "Sunlight (AM1.5G) offers 24.6 mA/cm² above the band gap of 1.63 eV, of which a film 500 nm thick on a mirror, with no reflection at its front, absorbs 15.4. With only the radiative loss of a perfect absorber with that gap, a film's efficiency would be 18.7%.", "Spin–orbit coupling, which is left out, narrows the least direct gap by 0.12 eV, and may move the onsets by as much.", "The remaining notes are on the crystal's structure and ground state.", "The ground state's band edges weren't searched for again with spin–orbit coupling, so its gap with that may be too wide."]}, "run_times": {"this_property": ["HSE06 single point with band energies (32 atoms, 18 k-points, bands at 3 k-points): 64 s on 32 vCPUs (Intel Xeon).", "r²SCAN single point with independent-particle optics (32 atoms, 24 k-points, 12-point k-mesh for the optics, 454 bands, k·p interpolation between the k-points): 11 min on 4 vCPUs (Intel Xeon).", "r²SCAN single point with independent-particle optics (32 atoms, 24 k-points, 1 k-point for the optics, 107 empty bands): 2.9 min on 4 vCPUs (Intel Xeon).", "Together these used 88 vCPU-minutes."]}}